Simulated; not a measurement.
{"formula": "Ba5Nb2O10", "space_group": "Cmc2_1", "property": "orbital make-up of the electronic states", "method": {"name": "r²SCAN, with Löwdin's projections of the states", "program": "our DFT code", "known_error": "In our tests on 61 crystals, our DFT code and VASP agreed within 0.05 eV on a centre and 1 point on a share nine times in ten, but another choice of orbitals often changes a share by 10 to 60% of itself, and typically moves a centre by 0.1 eV, or by 0.3 for an early metal's d and 0.7 for a metal's p."}, "notes": ["Our DFT code projects the states on free atoms' orbitals, made orthogonal by Löwdin's method, and our own script averages over energy, so counts and shares are approximate.", "A shell's centre is the mean energy of the middle 80% of its filled states, over all its element's atoms, and its marks are the means around their 10% and 90% points. Its count includes its share of the bonds, so a formally empty shell has one too.", "What a shell has below the lowest energy that is counted, as in the 2s bands of N, O and F, is left out, so its count can be short.", "Energies are from the valence-band top, and states are counted down to −12 eV, or −17 for Ba 5p. A shell may have gaps between its marks, so its centre is a mean and needn't be a level. Weight in a distant band can pull a mark far out, and the centre too.", "The shares of the highest filled and the lowest empty state are means over any states that are degenerate with them. Those within 0.3 eV can differ, since a flatter band nearby can outweigh that state.", "The rest of the states lies in shells that aren't named, such as most elements' outer s, or in no orbital, as between the atoms. Most metals' empty p shells aren't projected on, so their neighbours' counts and shares take in part of that weight.", "The empty d shell of Ba is projected on for the shares, and not for the counts.", "The d shell of Ba is wide enough to take in part of the neighbours' states, so its weight in the filled states can be too high.", "These states are calculated without spin–orbit coupling, which would split Ba 5p.", "The remaining notes are on the crystal's structure and ground state.", "In a wide-gap oxide of Ti, V, Nb, Ta, Mo or W, the gap in r²SCAN is typically 0 to 15% below the measured edge of absorption, by our tests."], "structure": {"cell": {"a": 6.045, "b": 10.603, "c": 18.197}, "sites": [["Ba", "4a", 0, 0.0038, 0], ["Ba", "4a", 0, 0.0047, 0.2302], ["Ba", "4a", 0, 0.3111, 0.3874], ["Ba", "4a", 0, 0.3245, 0.6139], ["Ba", "4a", 0, 0.3477, 0.8425], ["Nb", "4a", 0, 0.3356, 0.0355], ["Nb", "4a", 0, 0.3407, 0.1967], ["O", "4a", 0, 0.071, 0.366], ["O", "4a", 0, 0.193, 0.1272], ["O", "4a", 0, 0.4769, 0.9734], ["O", "4a", 0, 0.4874, 0.7332], ["O", "8b", 0.2218, 0.407, 0.1109], ["O", "8b", 0.2289, 0.2373, 0.9904], ["O", "8b", 0.2398, 0.2847, 0.2549]], "relaxed_in": "r²SCAN", "starting_structure": "a calculated one from the Alexandria database"}, "values": {"filled_shells": {"Ba 5p": {"electrons_per_atom": 5.9, "centre_eV": -11.06, "lower_mark_eV": -11.7, "upper_mark_eV": -10.0}, "Nb 4d": {"electrons_per_atom": 2.6, "centre_eV": -3.66, "lower_mark_eV": -4.5, "upper_mark_eV": -2.8}, "O 2p": {"electrons_per_atom": 5.1, "centre_eV": -2.03, "lower_mark_eV": -3.9, "upper_mark_eV": -0.5}}, "shares_within_0.3_eV_of_the_valence_band_top_percent": {"O 2p": 84, "Ba 5d": 9, "the rest": 6}, "shares_within_0.3_eV_of_the_conduction_band_bottom_percent": {"Nb 4d": 44, "Ba 5d": 29, "O 2p": 17, "the rest": 9}, "shares_of_the_highest_filled_state_percent": {"O 2p": 85, "Ba 5d": 9, "the rest": 6}, "shares_of_the_lowest_empty_state_percent": {"Nb 4d": 40, "Ba 5d": 32, "O 2p": 14, "the rest": 14}}, "ground_state": {"method": "r²SCAN", "program": "our DFT code", "energy_above_hull_meV_per_atom": 17, "magnetic_order": "none"}, "notes_on_the_results": {"notes": ["The highest energy at which Ba 5p holds most of the states is −10.17 eV, and the next band begins 5.90 eV above that."]}, "run_times": {"this_property": ["Our DFT code, r²SCAN single point with density of states, 2 runs (34 atoms, 75 k-points, 363-point k-mesh for the density of states): 2.2 to 2.3 min each on 16 vCPUs (AMD EPYC).", "Of these, the runs added for the analysis of the shells (methods run: r²SCAN) used 37 vCPU-minutes.", "Of these, the runs added for the analysis of the band edges (methods run: r²SCAN) used 35 vCPU-minutes.", "A calculation may also rest on runs that weren't added for it."]}}